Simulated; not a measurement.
{"formula": "TlTcBr6", "space_group": "C2/m", "property": "relaxed structure and formation energy", "method": {"name": "r²SCAN+rVV10", "program": "our DFT code", "known_error": "On layered crystals in our tests, it missed measured formation enthalpies by 0.08 eV per atom and volumes by 1.9% on average. Its competing phases and elements may have used any of our builds. Put on one zero, their energies agreed within 0.13 meV per atom in nine of ten, but about one magnetic run in fifty ended in another state."}, "notes": ["The values with spin–orbit coupling rest on a further run, with no atom moved and the spins started along c. All the others leave it out. In our tests on six compounds, our DFT code and VASP differed by 0.01 eV per atom on average in the coupling's effect on the formation energy.", "The hull is built from a list of measured and predicted phases of these elements, in the same method. Most of those were relaxed by a learned potential and then loosely by DFT, which in a few left the potential's cell as it was.", "In our tests the cohesive energies of 22 transition metals missed by 0.4 eV per atom on average, and a compound carries its elements' errors in proportion.", "Without spin–orbit coupling, which lowers free atoms of Tl, Pb, Bi and Po, the cohesive energy is too high.", "The density takes Tc's mass number as 98.", "A label such as Br1 counts that element's sites, in the structure's order.", "The formation energy is relative to hcp Tl, hcp Tc and solid Br₂.", "Our list of phases has no other structure of this formula, so none was compared.", "Technetium has no stable isotope, so this crystal is radioactive.", "Its gap is called direct or indirect in the zone of the magnetic cell, which is twice as large as the crystal's primitive cell and folds its bands.", "Without a U, the gap in r²SCAN+rVV10 of a compound with moments on an open d shell can be several times too narrow.", "r²SCAN+rVV10 can choose the wrong magnetic order, or give one to a crystal that really has none."], "structure": {"cell": {"a": 6.849, "b": 11.042, "c": 6.743, "beta": 108.66}, "sites": [["Tl", "2a", 0, 0, 0], ["Tc", "2d", 0, 0.5, 0.5], ["Br", "4i", 0.2685, 0, 0.7209], ["Br", "8j", 0.2163, 0.3379, 0.728]], "relaxed_in": "r²SCAN+rVV10", "before_relaxation": {"source": "a calculated one from the Alexandria database", "space_group": "C2/m", "cell": {"a": 7.054, "b": 11.933, "c": 7.031, "beta": 108.82}, "sites": [["Tl", "2a", 0, 0, 0], ["Tc", "2d", 0, 0.5, 0.5], ["Br", "4i", 0.2784, 0, 0.7161], ["Br", "8j", 0.2157, 0.3502, 0.719]]}}, "values": {"formation_energy_eV_per_atom": -0.579, "energy_above_hull_meV_per_atom": 59, "cohesive_energy_eV_per_atom": 2.82, "band_gap_eV": 0.35, "gap_is_direct": true, "least_direct_gap_eV": 0.35, "density_g_per_cm3": 5.37, "volume_Å3_per_atom": 30.2, "magnetic_order": "antiferromagnetic", "kind_of_order_is_decided_in_this_method": true, "net_moment_μB_per_formula_unit": 0.0, "formation_energy_with_spin_orbit_eV_per_atom": -0.564, "band_gap_with_spin_orbit_eV": 0.36, "dimensions_of_bonding": 2, "is_polar": false, "nearest_neighbours_Å": {"Tc–Br": 2.5, "Tl–Br": 2.84}, "neighbours": {"Tl": "6 Br (4 at 2.84 and 2 at 3.02 Å) [TlBr₆ octahedron, angles 78 to 102°]", "Tc": "6 Br (2 at 2.50 and 4 at 2.51 Å) [TcBr₆ octahedron]", "Br1": "1 Tc at 2.50 Å and 1 Tl at 3.02 Å (Tc–Br–Tl 178°)", "Br2": "1 Tc at 2.51 Å and 1 Tl at 2.84 Å (Tc–Br–Tl 95°)"}, "shortest_distances_of_other_pairs_Å": {"Tl–Tc": 3.96}, "lowest_mixture_of_other_formulas": [{"formula": "TcBr4", "space_group": "Pbca", "share_of_atoms": 0.469, "formation_energy_eV_per_atom": -0.566, "structure_is_from": "the Materials Project"}, {"formula": "Tl2TcBr6", "space_group": "Fm-3m", "share_of_atoms": 0.281, "formation_energy_eV_per_atom": -0.815, "structure_is_from": "OQMD"}, {"formula": "TlBr3", "space_group": "C2/m", "share_of_atoms": 0.25, "formation_energy_eV_per_atom": -0.577, "structure_is_by_analogy": true}], "energy_above_that_mixture_meV_per_atom": 59}, "notes_on_the_results": {"notes": ["DFT reaches this structure both by itself and after a learned potential has taken the relaxation's first steps. No distortion of lower symmetry was looked for, except any that an order of spins or orbitals brings, so the crystal may be unstable against one.", "Through its 6 Br, Tl shares edges with 2 Tc, and corners with 2 Tc. Through its 6 Br, Tc shares edges with 2 Tl, and corners with 2 Tl.", "The strongest bonds, judged by their lengths, form layers, and the shortest contact between those is Br–Br at 3.75 Å.", "Spin–orbit coupling changes the gap by at most a third, and on average narrows the direct gaps by under a third of the least one, so the bands are taken not to be inverted by it."]}, "run_times": {"relaxation_and_ground_state": ["The learned potential PET-MAD, first guess at the structure, which DFT may not use (8 atoms): 14 s on 4 vCPUs (AMD EPYC).", "Our DFT code, r²SCAN+rVV10 single point, 3 runs (8 atoms): from 7 s (5×5×5 k-mesh, light settings) to 17 s (32 k-points, spin-polarised) on 4 vCPUs (Intel Xeon), summing to 40 s.", "Our DFT code, r²SCAN+rVV10 single point, 23 runs (spin-polarised): from 4 s (8 atoms, 108 k-points, light settings) to 64 s (32 atoms, 48 k-points, light settings) on 16 vCPUs, summing to 5.7 min.", "Our DFT code, r²SCAN+rVV10 relaxation, 7 runs (spin-polarised): from 6 s (8 atoms, 4×4×4 k-mesh, 2 steps) to 43 s (16 atoms, 48 k-points, 6 steps) on 16 vCPUs, summing to 2.3 min.", "Our DFT code, r²SCAN+rVV10 single point with band energies, 4 runs (16 atoms, spin-polarised): from 10 s (30 k-points, bands at 14 k-points) to 22 s (90 k-points, bands at 80 k-points) on 16 vCPUs, summing to 71 s.", "Our DFT code, r²SCAN+rVV10+SOC single point with band energies, 2 runs (16 atoms, 30 k-points): 51 s (with a search for the band edges over many further k-points) and 56 s (bands at 14 k-points) on 16 vCPUs (Intel Xeon).", "Together these used 3.0 vCPU-hours."]}}